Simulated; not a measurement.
{"formula": "CdZnO2", "space_group": "I-42d", "property": "electric field gradients and quadrupole couplings", "method": {"name": "r²SCAN", "program": "dft", "known_error": "In our tests on 74 crystals, 83 quadrupole couplings of various elements lay typically 10% from the measured ones, and within 25% four times in five, though small ones can be far off."}, "notes": ["The gradients are for atoms at rest. Vzz is the tensor's principal value of largest size. A coupling is the size of eQVzz/h, for the isotope's tabulated quadrupole moment Q (Stone, IAEA, INDC(NDS)-0833, 2021).", "The remaining notes are on the crystal's structure and ground state.", "The gap of an oxide of Zn, Cd, In or tetravalent Sn in r²SCAN is often half the real one."], "caution": "The crystal's structure or ground state is in some doubt; see the notes after the results.", "structure": {"cell": {"a": 4.87, "c": 9.325}, "sites": [["Cd", "4a", 0, 0, 0], ["Zn", "4b", 0, 0, 0.5], ["O", "8d", 0.2898, 0.25, 0.125]], "relaxed_in": "r²SCAN", "starting_structure": "a calculated one from the Alexandria database"}, "values": {"sites": {"Cd": {"Vzz_1e21_V_per_m2": 4.53, "asymmetry": 0.0}, "Zn": {"Vzz_1e21_V_per_m2": -0.68, "asymmetry": 0.0, "Vzz_axis": "along c", "isotope": "67Zn", "quadrupole_coupling_size_MHz": 2.0, "highest_NQR_line_MHz": 0.599}, "O": {"Vzz_1e21_V_per_m2": -0.92, "asymmetry": 0.16, "isotope": "17O", "quadrupole_coupling_size_MHz": 0.568, "highest_NQR_line_MHz": 0.17}}}, "ground_state": {"method": "r²SCAN", "program": "dft", "energy_above_hull_meV_per_atom": 56, "magnetic_order": "none"}, "notes_on_the_results": {"notes": ["The remaining notes are on the crystal's structure and ground state.", "Another structure of this formula, one from Alexandria in space group Pna2_1, lies 15 meV per atom below the crystal."]}, "run_times": {"this_property": ["r²SCAN single point with electric field gradients (8 atoms, 400 k-points): 12 s on 4 vCPUs (AMD EPYC)."]}}